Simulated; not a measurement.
{"formula": "MgZrCu3", "space_group": "Cmcm", "property": "optical response and colour of a metal", "method": {"name": "r²SCAN", "program": "dft", "known_error": "In our tests on 21 metals, its reflectance near 633 nm missed the measured one by 4 percentage points in the median, but by 19 to 28 in copper, TiN and AuAl₂, and in an earlier test by 38 in VN."}, "notes": ["The spectrum is that of independent particles, without local fields or spin–orbit coupling. The free electrons' damping isn't calculated, but taken as 0.1 eV. The transitions between bands are smeared by 0.1 eV, and their lifetimes, which would smooth peaks and dips, are left out.", "A reflectance is a flat surface's at normal incidence, and the colour is that of its mirror reflection in daylight. They and ε are means over polarisations. The film is free-standing and has that mean ε, and the sunlight is AM1.5G. The sphere is far smaller than the wavelength, and a value for a range is a mean over photon energy.", "r²SCAN puts the filled d bands of Cu too high, so any transitions from them begin too low, in a true metal by some tenths of an eV.", "The lowest plasmon is taken as the first energy at which ε₁ rises through zero with an ε₂ under 2, or under 5 if that zero is sharp. The strongest peak of energy loss can lie far higher. Over 8 eV ε₁ often grazes zero, so the plasmon can be many eV wide, and another zero could have counted. Its energy hasn't been tested against measurement."], "structure": {"cell": {"a": 2.88, "b": 25.021, "c": 4.266}, "sites": [["Mg", "4c", 0, 0.2133, 0.25], ["Zr", "4c", 0, 0.9262, 0.25], ["Cu", "4c", 0, 0.3256, 0.25], ["Cu", "4c", 0, 0.5247, 0.25], ["Cu", "4c", 0, 0.6233, 0.25]], "relaxed_in": "r²SCAN", "starting_structure": "a calculated one from the Alexandria database"}, "values": {"unscreened_plasma_energy_of_free_electrons_eV": 4.33, "least_unscreened_plasma_energy_over_polarisations_eV": 3.74, "polarisation_of_plasmon_and_onset": "along a", "lowest_plasmon_eV": 13.37, "interband_onset_eV": null, "reflectance_percent": {"450 nm": 64, "550 nm": 63, "633 nm": 68, "650 nm": 69}, "permittivity_at_633_nm": {"ε1": -14, "ε2": 21}, "interband_ε2": {"0.5 eV": 99, "0.75 eV": 69, "1 eV": 57, "1.25 eV": 40, "1.5 eV": 31, "2 eV": 19, "3 eV": 9.6, "5 eV": 5.7}, "plasmonic_quality_−ε1/ε2_at_633_nm": 0.68, "colour_CIELAB": {"L*": 84, "a*": 2, "b*": 0, "C*": 2}, "sunlight_absorbed_by_an_opaque_piece_percent": 31, "daylight_through_a_10_nm_film_percent": 22, "width_of_hyperbolic_range_eV": 0.0, "absorption_of_a_small_sphere_in_water_um2_per_um3": {"400 to 700 nm": 16, "700 to 1350 nm": 3.6}, "mean_interband_ε2_from_800_to_2500_nm": 56}, "ground_state": {"method": "r²SCAN", "program": "dft", "energy_above_hull_meV_per_atom": 83, "magnetic_order": "none"}, "notes_on_the_results": {"notes": ["The free electrons' plasma energy is 4.33 eV (5.1 along a, 3.7 along b and 4.0 along c). The plasmon is given for light polarised along a, where the crystal conducts best. With the transitions between bands, the lowest plasmon lies at 13.37 eV, where that polarisation's ε₁ rises through zero and ε₂, with the free electrons' part, is 0.74.", "For light polarised along a, the ε₂ of the transitions between bands is already over 1 at 0.3 eV, the lowest energy that is looked at, so no onset is given. A clear window, in which it stays under 1 just above the plasmon, is looked for only where the plasmon lies under 5 eV.", "At 633 nm, by axis, ε is −24 + 26i along a, −12 + 26i along b and −7.1 + 11i along c. Depending on the polarisation, it reflects 77% along a, 67% along b and 60% along c, a contrast of 16 points by the unrounded values.", "The absorption of a small sphere of it in water has no strong, clear peak between 0.5 and 5 eV, but rises to 93 μm² per μm³ by 5 eV. The sphere's plasmon needs ε₁ near −3.5 and a small ε₂."]}, "run_times": {"this_property": ["r²SCAN single point with independent-particle optics (10 atoms, 450 k-points, 139 bands, k·p interpolation between the k-points): 3.4 min on 4 vCPUs (Intel Xeon)."]}}